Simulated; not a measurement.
{"formula": "LuCrO4Cl", "space_group": "C2/m", "property": "refractive index and optical absorption", "method": {"name": "r²SCAN by independent particles, moved to HSE06's gap, without excitons, local fields, phonons or spin–orbit coupling", "program": "dft", "known_error": "In our tests on 54 crystals with direct gaps over 1.2 eV, it missed the refractive index measured below the gap by 3% on average, while Abbe numbers were about a quarter too high, and absorption near the edge was often only half the measured."}, "notes": ["r²SCAN puts lutetium's filled 4f level too high, so it may form the valence top here or mix into it, where a real crystal's doesn't.", "The chromate ion also absorbs light below this gap, by an excitation within the ion, so the gap is no edge of absorption. The onsets and the Abbe number are then too high, and the index too low.", "The onsets share the error of HSE06's gap. We have no test on chromates, and in our tests on 35 oxides of other early transition metals with wide gaps, HSE06 lay 1.0 eV above the measured edge of absorption on average.", "Coordinates of k are in the reciprocal axes of the conventional cell.", "The remaining notes are on the crystal's structure and ground state.", "The gap in r²SCAN is typically 20 to 30% too narrow, by our tests."], "structure": {"cell": {"a": 9.771, "b": 6.995, "c": 6.527, "beta": 105.61}, "sites": [["Lu", "4i", 0.2238, 0, 0.1131], ["Cr", "4i", 0.3613, 0, 0.7306], ["Cl", "4i", 0.0145, 0, 0.7614], ["O", "4i", 0.2871, 0, 0.4784], ["O", "4i", 0.4678, 0, 0.2265], ["O", "8j", 0.1913, 0.3147, 0.1482]], "relaxed_in": "r²SCAN", "starting_structure": "a guess, made by putting other elements into a known structure and scaling its cell"}, "values": {"refractive_index_at_long_wavelengths": 2.15, "electronic_permittivity": 4.61, "refractive_index_at_589_nm": 2.27, "refractive_index_at_589_nm_by_polarisation": {"along b": 2.15, "at 15° from c": 2.29, "at 31° from a": 2.36}, "birefringence_at_long_wavelengths": 0.176, "birefringence_at_589_nm": 0.205, "abbe_number": null, "onset_of_direct_absorption_at_1_per_μm_eV": 2.93, "onset_above_band_gap_eV": 0.54, "onset_of_direct_absorption_at_10_per_μm_eV": 3.4, "direct_absorption_at_589_nm_per_μm": 0, "efficiency_of_an_ideal_solar_cell_0.5_μm_thick_by_direct_absorption_percent": 5.2}, "ground_state": {"method": "r²SCAN", "program": "dft", "energy_above_hull_meV_per_atom": 0, "magnetic_order": "none"}, "notes_on_the_results": {"notes": ["Every transition is moved up by 0.90 eV, which makes the least direct gap 2.72 eV, as in HSE06. The band gap in HSE06 is 2.39 eV, and without phonons nothing is absorbed between the two.", "The transition across r²SCAN's least direct gap, at a point near k = (0.29, 0.43, 0.01), is forbidden or nearly so: its Kane energy 2|p|²/m is under 0.01 eV. No transition at that point up to 3.0 eV higher has a mean Kane energy of 1 eV.", "Some polarisation reaches 1 per μm at 2.81 eV, and at 3.05 eV all of them do, a spread of 0.24 eV. The first polarisation lies along b and the last at 3° from c, 90° apart. In between, the strongest absorption falls back to 0.95 per μm, at 2.85 eV.", "Up to 10 eV, the mean ε₂, smoothed by 0.1 eV, has peaks of 3.3 at 3.8 eV, 3.9 at 4.5 eV, 4.8 at 6.0 eV and 4.7 at 8.4 eV.", "The mean index rises by 0.1195 from 656 to 486 nm, for an Abbe number of 10.6, which doesn't count, since the crystal absorbs at or near those wavelengths.", "Sunlight (AM1.5G) offers 7.7 mA/cm² above the band gap of 2.39 eV, of which a film 500 nm thick on a mirror, with no reflection at its front, absorbs 2.7 by direct transitions. With only the radiative loss of a perfect absorber with that gap, a film's efficiency would be 5.2%. With so indirect a gap a real film also absorbs with a phonon's help, as silicon does, and could be far more efficient."]}, "run_times": {"this_property": ["HSE06 single point with band energies (14 atoms, 48 k-points, bands at 7 k-points): 20 s on 16 vCPUs (Intel Xeon).", "r²SCAN single point with independent-particle optics (14 atoms, 84 k-points, 136 bands, k·p interpolation between the k-points): 2.1 min on 4 vCPUs (Intel Xeon).", "r²SCAN single point with independent-particle optics (14 atoms, 84 k-points, 1 k-point for the optics, 41 empty bands): 54 s on 4 vCPUs (Intel Xeon).", "Together these used 17 vCPU-minutes."]}}